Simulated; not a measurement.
{"conductor": "Ag (fcc)", "space_group": "Fm-3m (225)", "shape": "a free-standing (100) film", "atoms_in_the_bare_cut's_repeat": "Ag3", "nominal_thickness_nm_at_r²SCAN's_lattice": 0.62, "series": ["The (100) films of Ag (fcc)", "Conductors' bare films of about 0.7 nm in thickness"], "about": "The ballistic conductance counts the channels that are open along the current, with the atoms at rest. It's the most that this perfect periodic structure could pass, with ideal contacts, and isn't a resistivity: a real line conducts far less once it's longer than a mean free path, and roughness can scatter its surface's states most.", "method": "Plane-wave PAW DFT in VASP, in r²SCAN, PBEsol, RPBE and PBEsol+SOC, at 450 eV, with the datasets Ag, about 15 Å of vacuum and no dipole correction. The structure is r²SCAN's, and in PBEsol and RPBE it's scaled evenly to that method's own bulk volume, without being relaxed again. PBEsol+SOC adds spin–orbit coupling to PBEsol's converged potential, without further self-consistency. The self-consistent run, which gives the work function, has a Gaussian smearing of 0.06 eV, and k-points that span 96 Å or more. In its fixed potential we took the bands and their slopes at 313 k-points in r²SCAN, on a mesh that is 2 times as fine near the Fermi level. Our own script then continued each level linearly across its cell of that mesh, found the chemical potential at 300 K, and averaged the number of open channels over the electrons' energies. The bulk's values are calculated likewise, along the same direction. The nominal thickness is that of a layer that holds the conductor's atoms at the bulk's mean volume for an atom. The excess energy is at 0 K, over as much of the bulk crystal as its atoms make. 1 fΩ m² is 10⁻¹⁵ Ω m², and one quantum is 77.5 µS.", "structure_found_by": "It's a flat cut through the crystal. It keeps r²SCAN's bulk lattice along its plane, in the shortest repeat. PBEsol relaxed all its atoms, both as cut and from a shaken start with no symmetry. The shaken one ended no lower, to within 4 meV, so r²SCAN then relaxed the other. Longer repeats and other packings weren't searched, so it needn't be the lowest form, and a real film might reconstruct or break up. r²SCAN's relaxation has 0.1 eV of smearing, and k-points that span 40 Å or more. With those it also tried a start with parallel moments and one with mixed signs. No moment of 0.1 μB stayed that lowers the cell by 3 meV, so the final runs start with no spin.", "tests": "Our sums gave free electrons' exact conductance within 1% in one, two and three dimensions, but they can miscount at a node or a small gap, usually upwards, unless the mesh there is very fine. Several metals' bulk conductances are within about 1% of those that a second code, our DFT code, gave by another method, and CoSi's and CuAl2's within 3%. A finer mesh moved most tested bulks' by at most about 1%. In seven films, of Cu, Ru, Mo, NiAl, MoP, CoSi and NbAs, a cutoff of 600 eV, 5 Å more vacuum, denser k-points or a finer mesh for the bands moved r²SCAN's conductance by at most 1.1%, its excess energy by 0.4% and its work function by 0.03 eV (0.7%). ", "lab_check": "The conductance hasn't been checked against measurements. The work functions missed our check, on 24 clean faces of ten elements, in films of 1.5 nm or more, against Derry, Kern and Worth's recommended values (as arXiv:1902.07811 quotes them). On average r²SCAN's were 0.28 eV (5.9%) off, PBEsol's 0.20 eV (4.2%) and RPBE's 0.41 eV (8.7%), mostly too low, where our mark was 5%. Their changes between faces were 38 to 43% off, against a mark of 35%, though about 89% had the right sign.", "results": {"r²SCAN": {"ballistic_conductance_along": {"[011]": {"in_quanta_of_2e2_over_h_per_nm_of_width": 7.52, "per_area_of_the_cross_section_per_fOhm_m2": 0.946, "the_bulk's_per_fOhm_m2": 0.907, "over_the_bulk's": 1.04, "quanta_with_the_chemical_potential_shifted_by_eV": {"-0.2": 6.85, "-0.1": 7.2, "+0.1": 7.7, "+0.2": 7.94}, "conductivity_over_the_bulk's_if_all_states_had_one_lifetime": 0.952}, "[001]": {"in_quanta_of_2e2_over_h_per_nm_of_width": 7.3, "per_area_of_the_cross_section_per_fOhm_m2": 0.918, "the_bulk's_per_fOhm_m2": 0.856, "over_the_bulk's": 1.07, "quanta_with_the_chemical_potential_shifted_by_eV": {"-0.2": 6.55, "-0.1": 6.95, "+0.1": 7.45, "+0.2": 7.7}, "conductivity_over_the_bulk's_if_all_states_had_one_lifetime": 0.952}}, "density_of_states_at_the_chemical_potential_per_eV_and_atom_of_the_conductor": 0.303, "the_bulk's_density_of_states": 0.258, "work_function_eV": 4.27, "excess_energy_eV_per_atom": 0.357, "excess_energy_per_nominal_surface_J_m2": 1.02}, "PBEsol": {"lengths_scaled_by": 0.9872, "ballistic_conductance_along": {"[011]": {"in_quanta_of_2e2_over_h_per_nm_of_width": 7.62, "per_area_of_the_cross_section_per_fOhm_m2": 0.971, "the_bulk's_per_fOhm_m2": 0.925, "over_the_bulk's": 1.05, "quanta_with_the_chemical_potential_shifted_by_eV": {"-0.2": 7.0, "-0.1": 7.23, "+0.1": 7.85, "+0.2": 8.05}, "conductivity_over_the_bulk's_if_all_states_had_one_lifetime": 0.951}, "[001]": {"in_quanta_of_2e2_over_h_per_nm_of_width": 7.32, "per_area_of_the_cross_section_per_fOhm_m2": 0.933, "the_bulk's_per_fOhm_m2": 0.87, "over_the_bulk's": 1.07, "quanta_with_the_chemical_potential_shifted_by_eV": {"-0.2": 6.64, "-0.1": 6.89, "+0.1": 7.53, "+0.2": 7.67}, "conductivity_over_the_bulk's_if_all_states_had_one_lifetime": 0.951}}, "density_of_states_at_the_chemical_potential_per_eV_and_atom_of_the_conductor": 0.311, "the_bulk's_density_of_states": 0.262, "work_function_eV": 4.44, "excess_energy_eV_per_atom": 0.383, "excess_energy_per_nominal_surface_J_m2": 1.12}, "RPBE": {"lengths_scaled_by": 1.0253, "ballistic_conductance_along": {"[011]": {"in_quanta_of_2e2_over_h_per_nm_of_width": 7.22, "per_area_of_the_cross_section_per_fOhm_m2": 0.886, "the_bulk's_per_fOhm_m2": 0.867, "over_the_bulk's": 1.02, "quanta_with_the_chemical_potential_shifted_by_eV": {"-0.2": 6.51, "-0.1": 6.91, "+0.1": 7.43, "+0.2": 7.68}, "conductivity_over_the_bulk's_if_all_states_had_one_lifetime": 0.932}, "[001]": {"in_quanta_of_2e2_over_h_per_nm_of_width": 7.04, "per_area_of_the_cross_section_per_fOhm_m2": 0.863, "the_bulk's_per_fOhm_m2": 0.822, "over_the_bulk's": 1.05, "quanta_with_the_chemical_potential_shifted_by_eV": {"-0.2": 6.23, "-0.1": 6.71, "+0.1": 7.24, "+0.2": 7.5}, "conductivity_over_the_bulk's_if_all_states_had_one_lifetime": 0.932}}, "density_of_states_at_the_chemical_potential_per_eV_and_atom_of_the_conductor": 0.33, "the_bulk's_density_of_states": 0.284, "work_function_eV": 4.06, "excess_energy_eV_per_atom": 0.233, "excess_energy_per_nominal_surface_J_m2": 0.63}, "PBEsol+SOC": {"lengths_scaled_by": 0.9872, "ballistic_conductance_along": {"[011]": {"in_quanta_of_2e2_over_h_per_nm_of_width": 7.62, "per_area_of_the_cross_section_per_fOhm_m2": 0.971, "the_bulk's_per_fOhm_m2": 0.925, "over_the_bulk's": 1.05, "quanta_with_the_chemical_potential_shifted_by_eV": {"-0.2": 7.01, "-0.1": 7.23, "+0.1": 7.83, "+0.2": 7.98}, "conductivity_over_the_bulk's_if_all_states_had_one_lifetime": 0.95}, "[001]": {"in_quanta_of_2e2_over_h_per_nm_of_width": 7.31, "per_area_of_the_cross_section_per_fOhm_m2": 0.932, "the_bulk's_per_fOhm_m2": 0.87, "over_the_bulk's": 1.07, "quanta_with_the_chemical_potential_shifted_by_eV": {"-0.2": 6.65, "-0.1": 6.88, "+0.1": 7.49, "+0.2": 7.57}, "conductivity_over_the_bulk's_if_all_states_had_one_lifetime": 0.95}}, "density_of_states_at_the_chemical_potential_per_eV_and_atom_of_the_conductor": 0.312, "the_bulk's_density_of_states": 0.263}}, "agreement_on_the_conductance_per_area": {"[011]": {"range_across_methods_as_percent_of_their_mean": 9, "it_is": "within 3% of the bulk's in at least one method"}, "[001]": {"range_across_methods_as_percent_of_their_mean": 8, "it_is": "above the bulk's in every method"}}, "inside_the_film": {"about": "In r²SCAN. The shares of the conductance along [011] weigh each state by its projections on the atoms' spheres, which favour d orbitals.", "layers": 3, "spacings_of_the_top_layers_in_the_bulk_and_here_A": [[2.053, 2.016], [2.053, 2.016]], "percent_of_the_conductance_by_layer_from_the_top": [["Ag", 33.1], ["Ag", 33.8], ["Ag", 33.1]]}, "structure_in_r²SCAN": {"repeat_A": [[2.9027, 0.0, 0.0], [0.0, 2.9027, 0.0]], "currents'_directions": {"[011]": [1.0, 0.0, 0.0], "[001]": [0.707, 0.707, 0.0]}, "atoms_A": [["Ag", 0.0, 0.0, 7.534], ["Ag", 1.451, 1.451, 9.55], ["Ag", 0.0, 0.0, 11.566]]}, "run_times": ["r²SCAN relaxation of a bulk crystal, in VASP (1 atoms): 16 s on 16 vCPUs (Intel Xeon).", "r²SCAN bands of a bulk crystal, in VASP (1 atoms): 154 s on 16 vCPUs (AMD EPYC).", "PBEsol relaxation of a bulk crystal, in VASP, 2 runs (1 atoms): 5 to 8 s each on 16 vCPUs (Intel Xeon).", "PBEsol bands of a bulk crystal, in VASP (1 atoms): 69 s on 16 vCPUs (AMD EPYC).", "RPBE relaxation of a bulk crystal, in VASP, 2 runs (1 atoms): 6 to 12 s each on 16 vCPUs (Intel Xeon).", "RPBE bands of a bulk crystal, in VASP (1 atoms): 113 s on 16 vCPUs (Intel Xeon).", "PBEsol bands with spin–orbit coupling of a bulk crystal, in VASP (1 atoms): 325 s on 16 vCPUs (Intel Xeon).", "PBEsol relaxation of a film, in VASP, 2 runs (3 atoms): 31 to 70 s each on 16 vCPUs (AMD EPYC, Intel Xeon).", "r²SCAN relaxation of a film, in VASP (3 atoms): 66 s on 16 vCPUs (Intel Xeon).", "r²SCAN single point of a film, in VASP, 2 runs (3 atoms): 90 to 101 s each on 16 vCPUs (AMD EPYC).", "r²SCAN bands of a film, in VASP (3 atoms): 283 s on 16 vCPUs (AMD EPYC).", "r²SCAN single point of a bulk crystal, in VASP (1 atoms): 230 s on 16 vCPUs (AMD EPYC).", "PBEsol bands of a film, in VASP (3 atoms): 130 s on 16 vCPUs (AMD EPYC).", "PBEsol single point of a bulk crystal, in VASP (1 atoms): 43 s on 16 vCPUs (AMD EPYC).", "RPBE bands of a film, in VASP (3 atoms): 178 s on 16 vCPUs (AMD EPYC).", "RPBE single point of a bulk crystal, in VASP (1 atoms): 99 s on 16 vCPUs (AMD EPYC).", "PBEsol bands with spin–orbit coupling of a film, in VASP (3 atoms): 761 s on 16 vCPUs (Intel Xeon)."]}